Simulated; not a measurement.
{"formula": "Na2PtF6", "space_group": "P321", "property": "lattice thermal conductivity", "of": {"temperature_K": 300}, "method": {"name": "the phonons' Boltzmann equation with three-phonon, four-phonon and isotope scattering, and wave-like tunnelling between branches, on forces from r²SCAN", "program": "The DFT code, phono3py 4.13 and FourPhonon 1.3, with our own scripts for the force constants", "known_error": "In our test of r²SCAN near 300 K on 7 crystals with such strongly damped phonons, it was typically a factor of 1.4 from the measured value, and mostly too low."}, "notes": ["The crystal is taken as perfectly ordered, and any mixing of its elements on one kind of site, as in a solid solution, would usually lower the conductivity, and greatly if their masses differ widely.", "The conductivity is a mean over directions, for the perfect lattice as it is at 0 K, whether or not that survives to this temperature.", "The force constants were fitted to the forces in 52 randomly displaced supercells, with Born charges found by perturbation theory with r²SCAN.", "The strongest bonds set the cubic forces' share, which says little of a loosely held atom.", "The carriers' medians are weighted by the heat that each mode carries, and that of the free path needn't be the product of the other two. These medians follow whichever modes still carry the heat, so more scattering can raise them.", "Branches are counted from the lowest at each wavevector.", "The phonons' mesh has 225 wavevectors, and a listed mode's share of the heat is that of all its equivalent wavevectors together. The modes nearest Γ also stand for the longer waves that the mesh misses, so their shares, and those of the lowest frequencies, depend on the mesh. The four-phonon rates are sampled at random, so the lifetime and share of a mode that is scattered mostly that way can be far off.", "Tunnelling between branches is in the conductivity, and is left out of the shares of the heat and of the medians.", "An element's sites are numbered in the order in which the structure lists them.", "Wavevectors q are in the reciprocal axes of the conventional cell.", "The values leave out spin–orbit coupling.", "The remaining notes are on the crystal's structure and ground state.", "In our tests on compounds of Rh, Ir, Pd, Pt or Au with oxygen or a halogen, the gap in r²SCAN was typically 30 to 50% narrower than HSE06's, which may itself be too wide.", "With spin–orbit coupling a gap in r²SCAN is usually too narrow, so it needn't be nearer the real one than the gap without."], "caution": "Some of these results are doubtful; see the notes after them.", "structure": {"cell": {"a": 9.301, "c": 5.11}, "sites": [["Na", "3e", 0.3676, 0, 0], ["Na", "3f", 0.7014, 0, 0.5], ["Pt", "1a", 0, 0, 0], ["Pt", "2d", "1/3", "2/3", 0.4967], ["F", "6g", 0.095, 0.2016, 0.2086], ["F", "6g", 0.1348, 0.5849, 0.2821], ["F", "6g", 0.2208, 0.4671, 0.7107]], "relaxed_in": "r²SCAN", "starting_structure": "a calculated one from the Materials Project"}, "values": {"conductivity_W_per_m_K": 0.98, "conductivity_by_axis_W_per_m_K": {"a": 1.0, "b": 1.0, "c": 0.89}, "isotopically_pure_conductivity_W_per_m_K": 0.99, "conductivity_in_100_nm_grains_W_per_m_K": 0.86, "conductivity_by_axis_within_one_100_nm_grain_W_per_m_K": {"a": 0.89, "b": 0.89, "c": 0.8}, "frequency_below_which_heat_is_carried_in_100_nm_grains_cm-1": {"50%": 27, "90%": 79}, "percent_of_heat_by_the_lowest_three_branches_in_100_nm_grains": 78, "lattice_thermal_diffusivity_mm2_per_s": 0.4, "isochoric_heat_capacity_MJ_per_m3_K": 2.45, "heat_carriers": {"median_free_path_nm": 16, "median_speed_km_per_s": 1.5, "median_lifetime_ps": 9.3, "percent_of_heat_capacity_that_carries_half_the_heat": 0.51}, "frequency_below_which_heat_is_carried_cm-1": {"50%": 26, "90%": 52}, "percent_of_heat_by_frequency_cm-1": {"0 to 20": 37, "20 to 40": 44, "40 to 60": 11, "60 to 80": 1, "80 to 100": 1, "100 to 120": 1, "120 to 140": 0, "140 to 160": 0, "160 to 180": 2, "over 180": 4}, "percent_of_heat_by_branch": {"1": 40, "2": 24, "3": 17, "4": 2, "5": 2, "6": 2, "7 to 81": 12}, "modes_that_carry_the_most_heat": [{"branch": 1, "at": "q = (1/5, 0, 0)", "equivalent_wavevectors": 6, "frequency_cm-1": 13, "speed_km_per_s": 1.6, "lifetime_ps": 36, "percent_of_heat": 8.6}, {"branch": 3, "at": "q = (1/5, 0, 0)", "equivalent_wavevectors": 6, "frequency_cm-1": 27, "speed_km_per_s": 3.1, "lifetime_ps": 9.3, "percent_of_heat": 7.8}, {"branch": 1, "at": "q = (0, 1/5, 1/9)", "equivalent_wavevectors": 6, "frequency_cm-1": 14, "speed_km_per_s": 1.5, "lifetime_ps": 37, "percent_of_heat": 6.3}, {"branch": 2, "at": "q = (1/5, 0, 0)", "equivalent_wavevectors": 6, "frequency_cm-1": 15, "speed_km_per_s": 1.8, "lifetime_ps": 17, "percent_of_heat": 4.5}, {"branch": 1, "at": "q = (1/5, 0, 1/9)", "equivalent_wavevectors": 6, "frequency_cm-1": 15, "speed_km_per_s": 1.5, "lifetime_ps": 26, "percent_of_heat": 4.5}, {"branch": 2, "at": "q = (0, 1/5, 1/9)", "equivalent_wavevectors": 6, "frequency_cm-1": 18, "speed_km_per_s": 1.6, "lifetime_ps": 20, "percent_of_heat": 3.9}, {"branch": 3, "at": "q = (0, 0, 1/9)", "equivalent_wavevectors": 2, "frequency_cm-1": 19, "speed_km_per_s": 2.5, "lifetime_ps": 18, "percent_of_heat": 3.3}, {"branch": 1, "at": "q = (1/5, 1/5, 1/9)", "equivalent_wavevectors": 12, "frequency_cm-1": 24, "speed_km_per_s": 1.6, "lifetime_ps": 10, "percent_of_heat": 3.0}], "heat_capacity_weighted_anharmonic_linewidth_percent_of_frequency": 6.9, "cubic_forces_at_classical_thermal_displacements_percent_of_harmonic": 19, "four_phonon_percent_of_heat_carrying_phonons_scattering": 30, "tunnelling_percent_of_conductivity": 38}, "ground_state": {"method": "r²SCAN", "program": "dft", "energy_above_hull_meV_per_atom": 0, "magnetic_order": "none"}, "notes_on_the_results": {"notes": ["The conductivity would be 32% higher without four-phonon scattering, and unchanged in the relaxation-time approximation.", "Our own correction for the longest sound waves, which phono3py's mesh samples poorly, gives 12% of the conductivity.", "The grains' walls are taken to scatter every phonon. The conductivity in grains includes 0.38 W/(m K) of tunnelling, which was calculated again with the walls' scattering added to the modes' widths. The values by axis within one grain include tunnelling.", "Tunnelling isn't calculated again for the mean values without four-phonon scattering and with one isotope of each element, but is held at 0.38 W/(m K).", "By the fitted force constants, the lowest optical mode at Γ is 36 cm⁻¹, moving the atoms mostly along c, with 52% of its kinetic energy on Pt (34% on Pt1 and 18% on Pt2) and 47% on F (33% on F1); and the lowest mode of the waves that double the cell, at M, is 29 cm⁻¹, with 52% of its kinetic energy on Pt (32% on Pt1 and 21% on Pt2) and 40% on F (26% on F1). Under 40 cm⁻¹ the fit can be off by tens of cm⁻¹, and can hide a weak instability. A mode can be low because its atoms are heavy, so these shares needn't show which atom is held most loosely.", "At 300 K its phonons are strongly damped. Heat then also shifts their frequencies, which is left out, and can change the value by a third or more.", "A separate calculation of its harmonic spectrum, by frozen waves, found no imaginary mode at its own wavevectors."]}, "run_times": {"this_property": ["Drawing of randomly displaced supercells: 3 s on 4 vCPUs (AMD EPYC).", "r²SCAN single point, 56 runs: from 5 s (81 atoms, 4 k-points) to 75 s (135 atoms, 4 k-points) on 16 vCPUs, summing to 18 min.", "r²SCAN DFPT permittivity and Born charges with their ground state (27 atoms, 36 k-points, further k-points of its own for the field's response): 25 s on 16 vCPUs (Intel Xeon).", "phono3py and FourPhonon, phonon Boltzmann transport with three-phonon scattering and randomly sampled four-phonon processes, after a fit of force constants to given forces (27 atoms, 225 three-phonon q-points): 5.0 min on 16 vCPUs (AMD EPYC).", "Together these used 6.2 vCPU-hours."]}}